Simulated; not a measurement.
{"formula": "Zn3(AsO4)2·8H2O", "space_group": "C2/m", "property": "spin–orbit splittings at the band edges", "method": {"name": "r²SCAN with spin–orbit coupling", "program": "dft", "known_error": "In our tests on 11 semiconductors with no atom heavier than tellurium, r²SCAN's split-off energies were typically 5% under the measured ones (in Carrier and Wei, arXiv:cond-mat/0403409), while its gaps are usually too narrow, and its spin splittings have had only one test against measurement (Sakano et al., arXiv:1205.3005)."}, "notes": ["The bands, and so the gap, were made self-consistent with spin–orbit coupling, with no atom moved.", "The crystal has an inversion, which with time reversal keeps every level twofold, so no band's spins are split.", "Coordinates of k are in the reciprocal axes of the conventional cell.", "The remaining notes are on the crystal's structure and ground state.", "The gap in r²SCAN+rVV10 is typically 20 to 30% too narrow, by our tests."], "caution": "The crystal's structure or ground state is in some doubt; see the notes after the results.", "values": {"r²SCAN_gap_without_the_coupling_eV": 4.03, "r²SCAN_gap_with_the_coupling_eV": 4.03, "valence_top_at": "zone-boundary point k = (1, 0, −0.5)", "conduction_bottom_at": "Γ", "valence_spin_splitting_meV": 0, "valence_spin_splitting_coefficient_α_eV_Å": 0, "conduction_spin_splitting_meV": 0, "conduction_spin_splitting_coefficient_α_eV_Å": 0}, "structure": {"cell": {"a": 10.18, "b": 13.063, "c": 4.724, "beta": 105.2}, "sites": [["Zn", "2a", 0, 0, 0], ["Zn", "4g", 0, 0.3816, 0], ["H", "8j", 0.0346, 0.2132, 0.2813], ["H", "8j", 0.1224, 0.083, 0.64], ["H", "8j", 0.1261, 0.2965, 0.4869], ["H", "8j", 0.1879, 0.1322, 0.9509], ["As", "4i", 0.315, 0, 0.3742], ["O", "4i", 0.1474, 0, 0.3804], ["O", "4i", 0.4063, 0, 0.7279], ["O", "8j", 0.0992, 0.1176, 0.8077], ["O", "8j", 0.1003, 0.2684, 0.2865], ["O", "8j", 0.159, 0.3895, 0.7901]], "relaxed_in": "r²SCAN+rVV10", "starting_structure": "a measured one from the Crystallography Open Database"}, "ground_state": {"method": "r²SCAN+rVV10", "program": "dft", "energy_above_hull_meV_per_atom": 0, "magnetic_order": "none"}, "notes_on_the_results": {"notes": ["Without the coupling, neither edge is a threefold level that lies clear of the other bands, so no split-off energy is given.", "The remaining notes are on the crystal's structure and ground state.", "Learned potentials relaxed some other structures of this formula and put them higher, and DFT didn't calculate them, so one may still be lower."]}, "run_times": {"this_property": ["r²SCAN single point (37 atoms, 36 k-points): 15 s on 4 vCPUs (AMD EPYC).", "r²SCAN single point (37 atoms, 144 k-points): 11 s on 16 vCPUs (AMD EPYC).", "r²SCAN single point with band energies, 3 runs (37 atoms, 36 k-points): from 6 s (bands at 15 k-points) to 12 s (bands at 92 k-points) on 16 vCPUs (AMD EPYC), summing to 25 s.", "r²SCAN+SOC single point with band energies (37 atoms, 36 k-points, with a search for the band edges over many further k-points): 25 s on 16 vCPUs (AMD EPYC).", "Together these used 17 vCPU-minutes."]}}